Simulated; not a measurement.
{"formula": "C16H12CdCl2N4O2", "space_group": "C2/c", "property": "Bader charges", "method": {"name": "r²SCAN+rVV10, with Bader's analysis of the density", "program": "our DFT code", "known_error": "In our tests on over 100 crystals, our DFT code's and VASP's mean charges of an element differed by 0.01 e in the median, and by about 0.3 e at most, in perchlorates, where our DFT code's match a calculation with all the electrons."}, "notes": ["Sites are numbered by element in the order of the structure's list, and are given only where an element's atoms differ by 0.05 e or more.", "A Bader charge is not an oxidation state: in a salt it's usually smaller, and in an alloy it also counts how the atoms share the space.", "Our own script averages the atoms' charges, and gives any maximum of the density on a bond between two like atoms of a non-metal or metalloid to those atoms.", "The remaining notes are on the crystal's structure and ground state.", "The gap in r²SCAN+rVV10 is typically 20 to 30% too narrow, by our tests."], "structure": {"cell": {"a": 28.455, "b": 3.719, "c": 17.629, "beta": 122.49}, "sites": [["Cd", "4e", 0, 0.092, 0.25], ["C", "8f", 0.0786, 0.0026, 0.139], ["C", "8f", 0.0959, 0.1109, 0.5833], ["C", "8f", 0.1137, 0.0401, 0.7322], ["C", "8f", 0.1306, 0.0381, 0.3738], ["C", "8f", 0.1483, 0.2699, 0.6185], ["C", "8f", 0.1672, 0.191, 0.7677], ["C", "8f", 0.1838, 0.3077, 0.7101], ["C", "8f", 0.2044, 0.2233, 0.8641], ["O", "8f", 0.2483, 0.1442, 0.0968], ["N", "8f", 0.0956, 0.0672, 0.2877], ["N", "8f", 0.1829, 0.0927, 0.9127], ["H", "8f", 0.0384, 0.1286, 0.1121], ["H", "8f", 0.0685, 0.0762, 0.5113], ["H", "8f", 0.1178, 0.1205, 0.4191], ["H", "8f", 0.1612, 0.3649, 0.5743], ["H", "8f", 0.2079, 0.1085, 0.9826], ["H", "8f", 0.2246, 0.4287, 0.7392], ["Cl", "8f", 0.0314, 0.4151, 0.8721]], "relaxed_in": "r²SCAN+rVV10", "starting_structure": "a measured one from the Crystallography Open Database"}, "values": {"mean_charges_e": {"Cd": 1.24, "C": 0.38, "O": -1.24, "N": -1.35, "H": 0.17, "Cl": -0.67}, "charges_of_unlike_sites_e": {"C1": 0.0, "C2": -0.02, "C3": 0.43, "C4": 1.22, "C5": 0.0, "C6": -0.02, "C7": -0.02, "C8": 1.42, "H1": 0.1, "H2": 0.09, "H3": 0.13, "H4": 0.06, "H5": 0.54, "H6": 0.08}, "mean_basin_volumes_Å3": {"Cd": 15.3, "C": 9.4, "O": 19.1, "N": 14.2, "H": 5.6, "Cl": 29.4}}, "ground_state": {"method": "r²SCAN+rVV10", "program": "our DFT code", "energy_above_hull_meV_per_atom": 180, "magnetic_order": "none"}, "run_times": {"this_property": ["Our DFT code, r²SCAN+rVV10 single point with Bader charges (74 atoms, 60 k-points): 52 s on 16 vCPUs (AMD EPYC)."]}}